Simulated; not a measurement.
{"formula": "CsRbK2OI2", "space_group": "I4mm", "property": "spin–orbit splittings at the band edges", "method": {"name": "r²SCAN with spin–orbit coupling", "program": "dft", "known_error": "In our tests on 11 semiconductors with no atom heavier than tellurium, r²SCAN's split-off energies were typically 5% under the measured ones (in Carrier and Wei, arXiv:cond-mat/0403409), while its gaps are usually too narrow, and its spin splittings have had only one test against measurement (Sakano et al., arXiv:1205.3005)."}, "notes": ["The bands, and so the gap, were made self-consistent with spin–orbit coupling, with no atom moved.", "The remaining notes are on the crystal's structure and ground state.", "The gap in r²SCAN+rVV10 is typically 20 to 30% too narrow, by our tests."], "values": {"r²SCAN_gap_without_the_coupling_eV": 1.87, "r²SCAN_gap_with_the_coupling_eV": 1.86, "valence_top_at": "Γ", "conduction_bottom_at": "Γ", "valence_spin_splitting_meV": 0, "valence_spin_splitting_coefficient_α_eV_Å": "under 0.05", "conduction_spin_splitting_meV": 0, "conduction_spin_splitting_coefficient_α_eV_Å": "under 0.05"}, "structure": {"cell": {"a": 5.37, "c": 18.203}, "sites": [["Cs", "2a", 0, 0, 0], ["Rb", "2a", 0, 0, 0.2987], ["K", "4b", 0, 0.5, 0.1503], ["O", "2a", 0, 0, 0.1515], ["I", "2a", 0, 0, 0.5114], ["I", "2a", 0, 0, 0.7851]], "relaxed_in": "r²SCAN+rVV10", "starting_structure": "a calculated one from the Open Quantum Materials Database"}, "ground_state": {"method": "r²SCAN+rVV10", "program": "dft", "energy_above_hull_meV_per_atom": 3, "magnetic_order": "none"}, "notes_on_the_results": {"notes": ["Without the coupling, the valence edge at Γ has three levels within 90 meV. With it, the second pair of levels there lies 19 meV lower than the first, and the third 98 meV lower. The closest fit to one threefold level has a split-off energy of 28 meV. That doesn't count as a value, since unrelated levels can fit so small an energy by chance.", "Without the coupling, the conduction edge isn't a threefold level that lies clear of the other bands, so it gets no split-off energy.", "Spins at the valence edge: the band's two branches lie within 1 meV of each other. Near Γ they have no splitting that is linear in k, or one with a coefficient under 0.05 eV Å.", "Spins at the conduction edge: the band's two branches lie within 1 meV of each other. Near Γ they have no splitting that is linear in k, or one with a coefficient under 0.05 eV Å."]}, "run_times": {"this_property": ["r²SCAN single point, 2 runs (7 atoms): 8 s (36 k-points) and 22 s (147 k-points) on 4 vCPUs.", "r²SCAN single point with band energies, 2 runs (7 atoms, 36 k-points): 5 s (bands at 4 k-points) and 15 s (bands at 49 k-points) on 4 vCPUs (Intel Xeon).", "r²SCAN+SOC single point with band energies (7 atoms, 36 k-points, with a search for the band edges over many further k-points): 21 s on 16 vCPUs (AMD EPYC).", "Together these used 8.9 vCPU-minutes."]}}